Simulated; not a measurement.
{"formula": "ZnScInSe3", "space_group": "Cmcm", "property": "surface energy and band edges", "of": {"face": "(0 4 1)", "terminations": ["In, with Se (out of ScSe4) at 0.98 Å, Se at 2.32 Å, Sc at 2.53 Å and Zn at 2.85 Å beneath it as cut", "Se, with Zn at 0.53 Å, In at 1.05 Å, ScSe3 (out of ScSe4) at 1.93 Å and Zn at 3.27 Å beneath it as cut"]}, "method": {"name": "r²SCAN+rVV10 on a slab", "program": "dft"}, "notes": ["The cut isn't flat, but goes round some atoms.", "The cut breaks 17.5 In–Se (3.26 to 3.57 Å), 1.2 Sc–Se (2.76 Å) and 1.2 Zn–Se (2.41 Å) bonds per nm², for the two new faces together.", "The slab's two sides differ, so its energy and stress are their means, and any pair of numbers is in the order of the terminations.", "The slab is bare and stoichiometric. A learned potential (PET-OMat) chose its cut.", "The remaining notes are on the crystal's structure and ground state.", "The gap in r²SCAN+rVV10 is typically 20 to 30% too narrow, by our tests."], "caution": "Some of these results are doubtful; see the notes after them.", "values": {"mean_surface_energy_J_per_m2": null, "ionisation_energy_eV": null, "electron_affinity_eV": null}, "structure": {"cell": {"a": 3.919, "b": 14.25, "c": 10.356}, "sites": [["Zn", "4c", 0, 0.4607, 0.25], ["Sc", "4a", 0, 0, 0], ["In", "4c", 0, 0.7494, 0.25], ["Se", "4c", 0, 0.0669, 0.25], ["Se", "8f", 0, 0.3718, 0.0517]], "relaxed_in": "r²SCAN+rVV10", "starting_structure": "a calculated one from the Open Quantum Materials Database", "slab": {"atoms": 72, "thickness_A": 20.2, "surface_cell": {"a": 3.92, "b": 21.99, "gamma": 84.9}}}, "ground_state": {"method": "r²SCAN+rVV10", "program": "dft", "energy_above_hull_meV_per_atom": 64, "magnetic_order": "none"}, "notes_on_the_results": {"notes": ["As cut, the slab seems to have an electric field inside, from a polar cut or from charge that passes between its sides, and it wasn't relaxed. Another termination of this face needn't have one. Such a field tilts a slab's levels, and makes its energy depend on its thickness. So its figures are unreliable, and none is given as a value."], "on_the_method": {"known_error": "None applies, since it gives no value."}}, "run_times": {"this_property": ["The learned potential PET-OMat, first guess at the structure, which DFT may not use (12 atoms): 9 s on 4 vCPUs (AMD EPYC).", "The learned potential PET-OMat, screening and relaxations of candidate slabs, 3 runs (at most 128 atoms): from 62 s (1 face) to 4.8 min (14 faces) on 16 vCPUs (Intel Xeon), summing to 8.9 min.", "r²SCAN+rVV10 relaxation in a fixed cell, 6 runs (cell with vacuum): from 23 s (24 atoms, 10 k-points, 4 steps) to 8.9 min (144 atoms, 3 k-points, 10 steps) on 16 vCPUs (Intel Xeon), summing to 14 min.", "r²SCAN+rVV10 single point, 5 runs: from 21 s (12 atoms, 72 k-points) to 99 s (24 atoms, 12 k-points, cell with vacuum) on 4 vCPUs (Intel Xeon), summing to 3.8 min.", "r²SCAN+rVV10 single point, 13 runs: from 8 s (24 atoms, 24 k-points) to 10 min (72 atoms, 42 k-points, cell with vacuum) on 16 vCPUs, summing to 29 min.", "r²SCAN+rVV10 single point with band energies, 3 runs (cell with vacuum): from 55 s (36 atoms, 12 k-points, bands at 21 k-points) to 10 min (144 atoms, 3 k-points, bands at 11 k-points) on 16 vCPUs (Intel Xeon), summing to 13 min.", "r²SCAN+rVV10 single point with band energies, 2 runs (12 atoms, bands at 1 k-point): 10 s (24 k-points) and 26 s (81 k-points) on 4 vCPUs (Intel Xeon).", "HSE06 single point with band energies (12 atoms, 81 k-points, bands at 4 k-points): 66 s on 16 vCPUs (Intel Xeon).", "HSE06 single point, 3 runs (cell with vacuum): from 48 s (36 atoms, 4 k-points) to 6.4 min (96 atoms, 2 k-points) on 16 vCPUs, summing to 8.3 min.", "Together these used 20 vCPU-hours.", "These runs were for 5 cuts of its faces together."]}}